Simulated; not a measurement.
{"material": "amorphous Si₆₉Al₃₁ oxynitride with 40% N", "nominal_atomic_percent": {"Al": 12.22, "N": 24.24, "O": 36.35, "Si": 27.19}, "how_its_cells_were_made": "The learned potential PET-MAD-S 1.6 cooled 6 melts of about 99 atoms (starting temperature 3500 to 4400 K) at 77 to 97 K/ps, with its pressure corrected to DFT's, to 45% of their starting temperature, and then to 300 K in a few ps. VASP, in r²SCAN+rVV10 without spin, then relaxed each glass's atoms and volume at 0 K. Springs kept the hot anions from pairing. So fast a quench leaves more disorder than a real glass has, and the composition may really crystallise or unmix.", "cell": "Number 2 of 6. One cell's values scatter about the glass's.", "atoms_in_the_cell": {"Al": 12, "N": 24, "O": 36, "Si": 27}, "structure": {"method": "A learned potential's quench, last relaxed in r²SCAN+rVV10 by our DFT code.", "cubic_cell_side_angstrom": 10.595, "positions_angstrom": {"Al": [[9.59, 5.02, 2.17], [6.16, 7.34, 9.77], [0.93, 0.48, 3.65], [3.96, 8.04, 5.43], [6.81, 6.11, 2.79], [6.35, 0.22, 2.52], [5.0, 8.05, 2.17], [4.46, 2.52, 2.3], [7.15, 3.25, 1.62], [6.91, 8.86, 4.77], [1.02, 4.86, 0.1], [9.26, 9.96, 0.85]], "N": [[8.88, 9.11, 4.56], [0.83, 5.36, 7.0], [3.54, 8.06, 3.56], [6.13, 5.01, 7.11], [2.27, 4.0, 5.6], [5.76, 7.45, 5.74], [7.89, 10.11, 2.05], [7.95, 4.6, 9.11], [7.93, 7.21, 10.45], [4.03, 9.95, 5.23], [2.82, 5.12, 0.76], [9.51, 6.16, 3.76], [10.0, 5.82, 0.34], [10.48, 7.88, 6.02], [5.26, 5.68, 9.83], [9.75, 3.76, 5.18], [4.37, 2.08, 4.3], [7.77, 1.55, 8.16], [5.12, 8.41, 8.5], [6.96, 9.6, 6.7], [7.72, 5.06, 1.55], [8.81, 5.83, 6.57], [7.1, 5.23, 4.44], [10.47, 8.68, 0.24]], "O": [[10.09, 7.19, 8.61], [5.62, 3.17, 8.88], [10.35, 1.37, 9.26], [3.46, 1.84, 1.06], [5.26, 3.86, 1.36], [2.42, 0.02, 3.02], [2.2, 7.99, 1.39], [4.82, 9.91, 2.4], [5.14, 6.25, 1.94], [0.63, 2.17, 3.72], [4.18, 10.59, 9.9], [2.99, 6.86, 6.25], [2.36, 1.71, 9.16], [8.53, 10.27, 9.89], [1.77, 10.53, 0.4], [6.18, 1.91, 2.32], [4.53, 4.89, 4.94], [7.19, 7.15, 8.09], [3.53, 4.78, 7.86], [8.81, 1.21, 4.24], [5.55, 1.33, 6.59], [6.52, 7.87, 3.2], [8.93, 3.29, 2.68], [5.01, 8.29, 0.37], [10.29, 10.51, 2.47], [0.68, 8.21, 3.47], [0.54, 10.44, 5.23], [0.65, 2.53, 7.15], [6.34, 0.03, 4.33], [1.97, 5.99, 3.28], [0.78, 3.77, 9.46], [2.57, 8.52, 9.61], [9.59, 10.24, 7.37], [3.16, 3.71, 3.04], [0.68, 4.27, 1.86], [7.6, 2.53, 0.1]], "Si": [[1.53, 8.94, 0.23], [3.61, 9.8, 3.58], [2.54, 5.38, 6.68], [6.2, 8.21, 7.28], [10.06, 9.55, 5.99], [9.69, 2.58, 3.94], [3.59, 3.55, 4.66], [9.63, 7.39, 10.17], [8.89, 10.42, 3.35], [4.99, 0.76, 5.15], [8.24, 5.53, 0.0], [4.14, 8.99, 9.69], [10.28, 6.59, 7.12], [9.12, 0.52, 8.69], [2.19, 4.75, 2.28], [0.94, 2.37, 8.74], [6.79, 0.57, 7.22], [7.62, 5.58, 7.73], [0.63, 3.82, 6.16], [7.22, 2.95, 9.21], [2.96, 0.94, 10.46], [8.74, 5.18, 4.98], [5.86, 5.61, 5.54], [5.05, 4.67, 8.44], [2.05, 7.55, 2.93], [10.02, 7.66, 4.34], [4.55, 5.22, 0.72]]}}, "density": {"method": "The volume that VASP's r²SCAN+rVV10 gave after the learned potential's quench.", "known_error": "It was 4% from the measured density (root mean square) in 45 oxide glasses and dense films.", "g_per_cm3": 2.78}, "thermal_conductivity": {"method": "Calculated by the harmonic theory of Allen and Feldman, in r²SCAN+rVV10 without spin, by our plane-wave PAW DFT code. That relaxed the cell's atoms again at its volume, to 0.003 eV/Å, and found its force constants by perturbation theory, at 500 eV and Γ. They were interpolated to 4×4×4 wavevectors, with the long-ranged forces of the Born charges. A mode's diffusivity sums its couplings to the others by the heat flux, and we gave that sum's delta function a Gaussian's standard deviation of 1.7 meV, which is four spacings of the lower half of the modes. The modes have Bose–Einstein statistics, and the structure is frozen at every temperature. Anharmonicity, the long free paths of sound waves, any electrons' heat and a film's interfaces are left out.", "known_error": "It usually reads low, and it failed its check on films. For about 55 bulk oxide glasses at room temperature, it gave a median 0.8 of the measured value, and 0.65 to 1.1 for eight in ten. About a quarter of those were measured as diffusivities, which we multiplied by our own heat capacities. For 19 oxide and nitride films the median was 0.8 too, but that range was 0.5 to 1.6, and it predicted the changes between one laboratory's films no better than assuming none. In–Zn and In–Ga–Zn oxides read 0.45 to 0.75, and no oxide of Hf or Zr could be checked. Other temperatures are nearly unchecked, and the cold values can be much lower still, as Si₃N₄'s was at 100 K.", "cautions": ["Some of these results are doubtful; see the notes after them."], "at_300_k_w_per_m_k": 1.17, "along_x_y_and_z_at_300_k_w_per_m_k": [1.16, 1.16, 1.2], "by_temperature_w_per_m_k": {"100 K": 0.466, "150 K": 0.723, "200 K": 0.918, "250 K": 1.06, "300 K": 1.17, "400 K": 1.32, "500 K": 1.41, "600 K": 1.47}, "notes_on_the_results": {"cautions": ["In this cell, halving or doubling the Gaussian changes the value at 100 K by 10%."]}}, "dielectric_response": {"method": "Perturbation theory in r²SCAN+rVV10 by our DFT code, on a shifted 2×2×2 mesh, with the ions' part from the harmonic modes at Γ. One soft mode can dominate that part in a cell.", "known_error": "These weren't themselves checked against measurements. In 356 oxide cells both constants were a median 2% above those of a method in VASP, whose static constant erred by about 25% against measured oxides. That one was 1.6 to 1.8 times too high for five of nine films with much La or Zr, and only 0.4 to 0.6 of the four highest measured constants, those of Nb₂O₅, SrTa₂O₆, LaLuO₃ and a bismuth borate.", "electronic_dielectric_constant": 3.02, "static_dielectric_constant": 6.28, "mean_born_charges_e": {"Al": 2.78, "N": -2.18, "O": -1.85, "Si": 3.16}}, "run_times": ["r²SCAN+rVV10 relaxation, perturbation theory with a field and Allen–Feldman sums in our DFT code (99 atoms): 341 s on 16 vCPUs (AMD EPYC)."]}